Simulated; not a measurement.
{"formula": "Ta4NbC4", "space_group": "I4/m", "property": "vacancy", "of": {"defect": "Nb vacancy", "charge": 0}, "method": {"name": "r²SCAN supercell, relaxed in a fixed cell", "program": "dft", "known_error": "In 25 pure metals the vacancy's energy was 0.3 eV from the measured one on average and up to 1.1 eV off; no alloy or metallic compound was checked, and of magnetic compounds only two oxides, whose O vacancies were 0.3 and 0.9 eV too high."}, "notes": ["It is in a supercell of 72 atoms that repeats every 9.9 Å.", "In the compound the chemical potential of Nb is at most its element's, and wherever it is lower, the vacancy costs less by as much.", "The values leave out spin–orbit coupling."], "caution": "Some of these results are doubtful; see the notes after them.", "structure": {"cell": {"a": 6.993, "c": 4.475}, "sites": [["Ta", "8h", 0.1924, 0.3918, 0], ["Nb", "2a", 0, 0, 0], ["C", "8h", 0.0987, 0.6979, 0]], "relaxed_in": "r²SCAN", "starting_structure": "a calculated one from the Alexandria database"}, "values": {"formation_energy_with_its_atom_put_in_its_element_eV": 2.94, "the_same_with_no_atom_moved_eV": 3.4, "element_as": "bcc Nb (space group Im-3m)", "change_of_net_moment_muB": 0.0}, "ground_state": {"method": "r²SCAN", "program": "dft", "energy_above_hull_meV_per_atom": 11, "magnetic_order": "none"}, "notes_on_the_results": {"notes": ["The energy with no atom moved is rough, since it adds the gain by relaxing as found on the relaxation's coarser k-points.", "Relaxing moves the nearest atoms: 4 C by under 0.01 Å.", "The final run's finer k-points raised the vacancy's energy by 0.10 eV, which is included. A learned potential (PET-OMat) gave DFT its first guess, and found no other low minimum by pushing the atoms around this vacancy."]}, "run_times": {"this_property": ["The learned potential PET-OMat, relaxations of a supercell with a vacancy (71 atoms, 1 defect position): 43 s on 16 vCPUs (AMD EPYC).", "r²SCAN relaxation in a fixed cell, 2 runs (16 k-points): 14 s (71 atoms, 6 steps) and 20 s (72 atoms, 5 steps) on 16 vCPUs (AMD EPYC).", "r²SCAN single point, 5 runs: from 14 s (71 atoms, 16 k-points) to 76 s (71 atoms, 200 k-points) on 16 vCPUs (AMD EPYC), summing to 2.9 min.", "r²SCAN single point (9 atoms, 128 k-points): 13 s on 4 vCPUs (AMD EPYC).", "Together these used 68 vCPU-minutes.", "Its runs, timed or not, include those on the perfect crystal, but not any shared ones behind its element's energy."]}}